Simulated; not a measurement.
{"formula": "ZnIn2Te2S2", "space_group": "P1", "property": "large polarons", "method": {"name": "r²SCAN+rVV10, by Fröhlich's model and Feynman's solution of it, from the band masses, the Born charges and the vibrations at Γ, with the response to a field in r²SCAN", "program": "dft", "known_error": "In our tests on six simple semiconductors and halides, the electrons' coupling lay within 20% of the value that follows from measurements in five (listed by Devreese, arXiv:cond-mat/0004497) and was half of it in CuCl (whose measured phonon we took from memory), and holes, edges of d or f bands and compounds of Pb, Bi or Po weren't tested."}, "notes": ["Spin–orbit coupling is left out. Where an edge is made of the levels of In or Te, other than s levels, it can change that carrier's mass severalfold, and the other values change with the mass.", "Masses are in electron masses, at the polar phonons' energy from each band edge, and α is the Fröhlich coupling. The model leaves out short-range forces, which can trap a carrier whatever its α.", "The remaining notes are on the crystal's structure and ground state.", "The gap in r²SCAN+rVV10 is typically 20 to 30% too narrow, by our tests."], "caution": "Some of these results are doubtful; see the notes after them.", "structure": {"cell": {"a": 5.654, "b": 5.936, "c": 7.127, "alpha": 67.29, "beta": 66.62, "gamma": 89.88}, "sites": [["Zn", "1a", 0, 0, 0], ["In", "1a", 0.2737, 0.7733, 0.5093], ["In", "1a", 0.4928, 0.5381, 0.0169], ["Te", "1a", 0.063, 0.1518, 0.2833], ["Te", "1a", 0.8631, 0.3711, 0.7302], ["S", "1a", 0.3731, 0.9038, 0.7688], ["S", "1a", 0.6528, 0.6617, 0.2485]], "relaxed_in": "r²SCAN+rVV10", "starting_structure": "a calculated one from the Open Quantum Materials Database"}, "values": {"electron_frohlich_coupling": 0.406, "electron_polaron_binding_meV": 11, "electron_polaron_mass_m_e": 0.18, "hole_frohlich_coupling": 0.821, "hole_polaron_binding_meV": 23, "hole_polaron_mass_m_e": 0.49, "mean_longitudinal_polar_phonon_meV": 28}, "ground_state": {"method": "r²SCAN+rVV10", "program": "dft", "energy_above_hull_meV_per_atom": 46, "magnetic_order": "none"}, "notes_on_the_results": {"notes": ["ε∞ is 7.28 and ε₀ is 10.7, and 1/ε∞ − 1/ε₀, as a mean over directions, is 0.0442. The longitudinal polar modes that screen most lie between 14 and 40 meV.", "Electrons, at Γ: the conductivity mass is 0.16, and α uses ⟨√m⟩² = 0.16. Summed over the polar modes, α is 0.41, and with a mean phonon of 28 meV the length √(ħ/2mω) is 28.9 Å. The polaron is bound by 11.4 meV, and its mass is 0.18.", "Holes, at Γ: the conductivity mass is 0.39, and α uses ⟨√m⟩² = 0.61. Summed over the polar modes, α is 0.82, and with a mean phonon of 27 meV the length √(ħ/2mω) is 15.1 Å. The polaron is bound by 22.7 meV, and its mass is 0.49. With the band's anisotropy, the coupling adds to the polaron's mass, to first order, as α = 1.33 would in a round band. By direction and band, the masses run from about 0.11 to 5.5 or more, so one mass stands for them only roughly.", "Each band within 0.12 eV of an edge is calculated out to 0.4 Å⁻¹ from it, and interpolated smoothly between the calculated directions. The conductivity mass is from the carriers' mean squared speed in those bands, by Boltzmann's weights. Their kT is set to two fifths of the phonons' energy, so that a parabolic band's current would be carried at that energy.", "For the coupling and the range of masses, a band is taken as a parabola in each direction, which understates α and the polaron's mass where it flattens further out. Where it doesn't reach the phonons' energy, the parabola is fitted where it comes nearest to that, and is rough. In the coupling, a split-off band counts by its Boltzmann factor at 300 K, or is left out if it's over 0.04 eV away and flat in some direction. A polaron's mass is the conductivity mass times the factor that Feynman's whole solution gives for the ellipsoid that best fits its band.", "With so narrow a calculated gap, ε∞ and a light band's mass can be far off, and the polarons' values with them."]}, "run_times": {"this_property": ["r²SCAN+rVV10 finite-difference Γ-point phonons with their ground state (7 atoms, 150 k-points): 4.3 min on 16 vCPUs (Intel Xeon).", "r²SCAN DFPT permittivity and Born charges with their ground state (7 atoms, 150 k-points, 378-point k-mesh for the density and further k-points of its own for the field's response): 1.9 min on 16 vCPUs (AMD EPYC).", "r²SCAN+rVV10 single point with band energies (7 atoms, 4×4×4 k-mesh, bands at 189 k-points): 22 s on 16 vCPUs (Intel Xeon).", "r²SCAN+rVV10 single point with band energies (7 atoms, 4×4×4 k-mesh, bands at 190 k-points): 34 s on 4 vCPUs (Intel Xeon).", "Together these used 1.8 vCPU-hours."]}}